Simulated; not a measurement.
{"formula": "YAlO3", "space_group": "Pnma", "property": "the elastic constants, and the bulk, shear and Young's moduli", "method": {"name": "small strains, starting from the crystal as relaxed in revPBE", "program": "our DFT code", "run_in": "revPBE", "as_run": ["Our DFT code strained the relaxed crystal, in revPBE."], "in_general": "The cell is strained slightly along each independent direction, its atoms are relaxed, and the elastic constants are read from the stresses, in the ground state's own method and magnetic order. The moduli are Hill's means for a dense polycrystal at 0 K. They say how a perfect crystal gives at first, and nothing of when it yields or breaks. Our DFT code, VASP or ABINIT gives the forces and stresses, and our own scripts fit the constants to them. Outside our DFT code they also relax the atoms, and they correct VASP's stress for its cutoff."}, "notes": ["Our DFT code strained the relaxed crystal, in revPBE."], "structure": {"cell": {"a": 5.419, "b": 7.488, "c": 5.242}, "sites": [["Y", "4c", 0.0561, 0.25, 0.4863], ["Al", "4a", 0, 0, 0], ["O", "4c", 0.4746, 0.25, 0.5893], ["O", "8d", 0.2046, 0.547, 0.7047]], "relaxed_in": "revPBE", "starting_structure": "a calculated one from the Materials Project"}, "values": {"bulk_modulus_in_GPa": 181, "shear_modulus_in_GPa": 107, "Young's_modulus_in_GPa": 269}, "notes_on_the_results": {"notes": ["Elastic constants in GPa (atoms relaxed under strains of about 1%, x along a and y in the plane of a and b): C₁₁ = 285, C₁₂ = 123, C₁₃ = 109, C₂₂ = 295, C₂₃ = 124, C₃₃ = 339, C₄₄ = 125, C₅₅ = 88.8, C₆₆ = 148.", "A polycrystal, by Hill's mean: bulk modulus 181 GPa, shear modulus 107 GPa, Young's modulus 269 GPa, Poisson's ratio 0.25."]}, "run_times": {"this_calculation": ["Our DFT code, revPBE relaxation in a fixed cell for the elastic constants, 7 runs (20 atoms, 96 k-points): from 6 s to 8 s (both of those: 4 steps) on 16 vCPUs, summing to 46 s."]}}